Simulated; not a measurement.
{"property": "capture of carriers at a defect's level", "host": "β-Ga₂O₃", "formula": "Ga2O3", "space_group": "C2/m", "defect": "C on a site of O next to F on a site of O", "symbol": "C_O–F_O", "level": "(0/-1)", "lies_on": "site 1 of O's 3 kinds (3 Ga at a mean 1.91 Å in the crystal) and site 2 of O's 3 kinds (4 Ga at a mean 2.01 Å in the crystal)", "method": "Every value is calculated by DFT, and not measured, in our plane-wave PAW DFT code. Each is under its method's name: the screened hybrid HSE06; DD-r²SCAN, which is r²SCAN with a share of 1/ε∞ = 0.265 of unscreened exact exchange; the middle-range hybrid HISS; or plain r²SCAN, whose gap is too narrow. The cell has 170 sites, on r²SCAN's lattice, with one mean-value k-point and smooth cutoffs centred on 510 eV (HSE06 and HISS) and 570 eV (DD-r²SCAN and r²SCAN). Each charge's start came from a search of many sites, shapes and spins in r²SCAN and HSE06, on an earlier build. HSE06 relaxed those starts. To find two states that a downhill path joins, one charge's structure is then given the other charge and relaxed. Each method relaxed both states at those spins, and followed each along the line through the minima, with closed shells kept unpolarised. Lower electronic states were searched for at both minima's structures, and not at the other points. The points take a looser SCF tolerance than the default, which moved a test's energy by under 0.2 meV. Where the carrier leaves its orbital on the defect, the difference of the two curves is extended as a straight line. Levels have Kumagai and Oba's correction (Phys. Rev. B 89, 195205), and count from that method's own band edges. The ions beyond the cell are added, as a second vibration that a point charge displaces, to the relaxation energies, Huang–Rhys factors, light, barriers and cross-sections. Cross-sections follow Alkauskas, Yan and Van de Walle (Phys. Rev. B 90, 075202), on each method's anharmonic curves. All take HSE06's electron–phonon coupling with the bands within 26 meV of the edge, uncorrected for the cell's charge, and a point charge's Sommerfeld factor at HSE06's harmonic mean mass. That analysis is by our own code. There is no spin–orbit coupling, dispersion term, vibrational entropy or narrowing of the gap by vibrations.", "lab_check": {"result": "This kind missed most of the marks that were set before it was compared with measurements. Only its levels passed. The figures are HSE06's, mostly for Si, Ge and GaN, and no gate oxide or silicon nitride was checked.", "levels": "Passed in HSE06 and DD-r²SCAN, and missed in the other two. 55 of 57 were found, and missed by 0.13 eV on average (10% of the gap), and by up to 0.67. DD-r²SCAN's missed by 0.13, HISS's by 0.18 and r²SCAN's by 0.28. Differences within a host missed by 0.14 eV, which is 90% of their mean size, though those over 0.2 eV had the right sign in 93% of pairs. The only three in oxides (Ga₂O₃ and ZnO) were all about 0.4 eV too shallow (34 to 71% of their depth). HSE06's gaps of GaN and AlN are 8% too narrow, and the other hybrids' 5 to 16% too wide. Oxides' gaps may be further off.", "relaxation_energies": "Missed. 20 were too large by 0.17 eV on average (53% of the measured mean), as an offset and not a factor, and the other hybrids' were larger still. In GaN about 0.07 eV of that comes from how the measured ones are defined. Changes within a host were good to 28%, and those over 0.1 eV had the right sign in 96% of pairs. Ten phonon energies were 37% too low, largely as they leave out the ions beyond the cell.", "light": "Missed. All 16 energies were too low, by 0.45 eV on average (17%; DD-r²SCAN's missed by 12% and HISS's by 11%) and by up to 1.3 in ZnO, though changes over 0.2 eV within a host all had the right sign. Ten widths in GaN were within 11% on average, but their order was unreliable.", "cross_sections": "Missed badly. 30 of 44 got a value. The 16 that release under three times their relaxation energy were off by a median factor of 10, and by up to 10⁵. The other 14 were off by a median factor of about 6,000, and by up to 10¹⁰ or more, nearly all too low, as were all 7 at attractive centres.", "barriers": "Missed. The cross-sections' own had a value for only 11, which missed by 0.02 eV on average, or as much as their size. Of the 16 classical barriers on the curves, 8 were under 0.1 eV, and the rest were 0.12 to 2.3 eV. So a high barrier or a small cross-section here doesn't show that the real capture is slow."}, "known_error": "A random sample, of 69 levels of 25 defects, was repeated in HSE06 in a cell about twice as large, at one k-point. In gaps over 2 eV the levels moved by 0.3% of the gap on average, the relaxation energies by 1.5% of their mean and the barriers by 5% of theirs. In narrower gaps those were 1.3%, 7% and 27%, the last mostly in a few cases. Cross-sections typically moved under twofold, but at worst by over 10⁵ (in Ge). By the later, fuller set of those repeats, about one in nine distances between the minima, and one in seven Huang–Rhys factors, moved by 10% or more. Searching 26 crossings in all coordinates changed their barriers by about 20% of their mean, and lowered 5 by over 0.1 eV. In a small cell, VASP's HSE06 repeated 172 sums of the two relaxation energies to 0.3% of their mean in the wider gaps, and to 0.5% in the narrower. In one more it ended in another electronic state, and was 55% higher. A barrier that rests on an extended curve is rough. Searching 61 defects again, with three times the random moves, found a lower state at 7 of their 183 stable charges (4%).", "definitions": "Q is the mass-weighted distance along the straight line from the higher charge's minimum (x = 0) to the lower's (x = 1). A charge's relaxation energy is its energy at the other's structure above its own minimum. Its phonon energy is from the cell's curvature along Q about that minimum, and its Huang–Rhys factor counts the phonons in its relaxation. A barrier on the curves is the least classical energy at which the two states meet, with the carrier at its band's edge. Tunnelling or a crossing off the line can make a real activation energy far lower, and a repulsive centre's field adds to it. Marcus's is (released − λ)²/4λ, for the mean relaxation energy λ, where the two are within twofold. A capture is inverted if it releases more than the final charge's relaxation energy. Light's energies are vertical ones, between the level and that band's edge. They're given where they lie in the gap and both charges keep the carrier on the defect, and don't show that it glows. A width is at half height, for a Gaussian. It takes one vibration along the line for all those in the cell, and so is narrower than they would give wherever soft and stiff ones both take part. A cross-section is for direct capture by many phonons alone, into one final structure, and is the coefficient over √(3kT/m), with the density-of-states mass. It leaves out capture through excited or hydrogen-like states, other vibrations, Auger capture and light, so a real one can be far larger. The carrier is taken to be in its band, though many oxides trap holes by themselves. A host's atom between the sites, with an empty site beside it, has sometimes just swung aside by about 1 Å, with its bonds whole. A small v is a vacancy.", "notes_with_values_in_HSE06_unless_they_name_another_method": ["In this host HSE06 traps a hole with no defect, about 0.24 eV from its band's edge. So a defect binds one only by as much as its level is deeper than that.", "Some of these results are doubtful; see the notes after them."], "band_gap_eV": {"HSE06": 4.21, "DD-r²SCAN": 5.54, "HISS": 5.39, "r²SCAN": 3.02}, "level_above_valence_band_eV": {"HSE06": 2.73, "DD-r²SCAN": 3.55, "HISS": 3.4, "r²SCAN": 1.98}, "distance_between_the_minima_u½Å": {"HSE06": 2.76, "DD-r²SCAN": 3.02, "HISS": 3.2, "r²SCAN": 2.57}, "longest_move_of_an_atom_Å": {"HSE06": 0.19, "DD-r²SCAN": 0.22, "HISS": 0.23, "r²SCAN": 0.18}, "part_of_each_relaxation_energy_from_ions_beyond_the_cell_eV": 0.3, "states": [{"charge": 0, "net_spin_μB": 1, "structure_in_HSE06": "One C lies on a 4-fold site of O, with 4 Ga at 1.92 to 2.22 Å. One F lies 0.32 Å from a 3-fold site of O, with 3 Ga at 1.84 to 2.35 Å. Those two atoms are 2.77 Å apart.", "relaxation_energy_eV": {"HSE06": 1.17, "DD-r²SCAN": 1.3, "HISS": 1.37, "r²SCAN": 1.04}, "phonon_energy_meV": {"HSE06": 31, "DD-r²SCAN": 31, "HISS": 31, "r²SCAN": 31}, "Huang_Rhys_factor": {"HSE06": 31.0, "DD-r²SCAN": 36.0, "HISS": 39.0, "r²SCAN": 28.0}}, {"charge": -1, "net_spin_μB": 0, "structure_in_HSE06": "One C lies on a 4-fold site of O, with 4 Ga at 1.90 to 1.94 Å. One F lies 0.36 Å from a 3-fold site of O, with 3 Ga at 1.83 to 2.38 Å. Those two atoms are 2.83 Å apart.", "relaxation_energy_eV": {"HSE06": 1.3, "DD-r²SCAN": 1.43, "HISS": 1.51, "r²SCAN": 1.18}, "phonon_energy_meV": {"HSE06": 36, "DD-r²SCAN": 35, "HISS": 34, "r²SCAN": 36}, "Huang_Rhys_factor": {"HSE06": 32.0, "DD-r²SCAN": 36.0, "HISS": 39.0, "r²SCAN": 28.0}}], "electron_capture": {"reaction": "C_O–F_O(0) + e⁻ → C_O–F_O(-1)", "centre": "neutral", "energy_released_eV": {"HSE06": 1.48, "DD-r²SCAN": 1.99, "HISS": 1.99, "r²SCAN": 1.04}, "barrier_on_the_curves_eV": {"HSE06": 0.01, "DD-r²SCAN": 0.06, "HISS": 0.04, "r²SCAN": 0.0}, "Marcus's_barrier_eV": {"HSE06": 0.01, "DD-r²SCAN": 0.07, "HISS": 0.05, "r²SCAN": 0.0}, "emitted_light_eV": {"HSE06": 0.18, "DD-r²SCAN": 0.57, "HISS": 0.49}, "absorbed_light_that_frees_the_carrier_eV": {"HSE06": 2.64, "DD-r²SCAN": 3.29, "HISS": 3.36, "r²SCAN": 2.08}, "doubts_on_the_cross_section": "The coupling along the line is very weak, as it is where symmetry forbids it, so other vibrations, or a band just past the edge, may carry the capture.", "direct_multiphonon_cross_section_at_300_K_cm²": {"HSE06": 8.7e-17, "DD-r²SCAN": 2.4e-17, "HISS": 4.2e-17, "r²SCAN": 7e-17}, "its_range_among_the_hybrids_in_decades": 0.6, "in_HSE06": {"coupling_eV_per_u½Å": 0.0035, "coupling_taken_at": "C_O–F_O(-1)", "Sommerfeld_factor_at_300_K": 1.0, "coefficient_at_300_K_cm³_per_s": 2e-09, "cross_section_cm²": {"150 K": 1.3e-16, "450 K": 6.6e-17}, "its_activation_energy_near_300_K_eV": -0.02}}, "hole_capture": {"reaction": "C_O–F_O(-1) + h⁺ → C_O–F_O(0)", "centre": "attractive", "energy_released_eV": {"HSE06": 2.73, "DD-r²SCAN": 3.55, "HISS": 3.4, "r²SCAN": 1.98}, "barrier_rests_on_an_extended_curve_in": "HSE06, DD-r²SCAN and HISS", "Marcus's_barrier_eV": {"HSE06": 0.46, "DD-r²SCAN": 0.88, "HISS": 0.67, "r²SCAN": 0.17}, "emitted_light_eV": {"HSE06": 1.56, "DD-r²SCAN": 2.25, "HISS": 2.03, "r²SCAN": 0.94}, "its_width_at_0_K_eV": {"HSE06": 0.51, "DD-r²SCAN": 0.53, "HISS": 0.53, "r²SCAN": 0.49}, "absorbed_light_that_frees_the_carrier_eV": {"HSE06": 4.03, "DD-r²SCAN": 4.97, "HISS": 4.9}, "doubts_on_the_cross_section": "An attractive centre often captures much faster through its hydrogen-like states.", "direct_multiphonon_cross_section_at_300_K_cm²": {"HSE06": 8.9e-20, "DD-r²SCAN": 1.3e-24, "HISS": 1.2e-22, "r²SCAN": 1.7e-16}, "its_range_among_the_hybrids_in_decades": 4.8, "in_HSE06": {"coupling_eV_per_u½Å": 0.01, "coupling_taken_at": "C_O–F_O(0)", "Sommerfeld_factor_at_300_K": 28.0, "coefficient_at_300_K_cm³_per_s": 5.4e-13, "cross_section_cm²": {"150 K": 2.2e-20, "450 K": 5.3e-19}, "its_activation_energy_near_300_K_eV": 0.09}}, "agreement_between_methods": {"the_level_lies": {"in the gap's upper half": "HSE06, DD-r²SCAN, HISS and r²SCAN"}, "the_lower_barrier_on_the_curves_is": {"the electron's": "HSE06, DD-r²SCAN, HISS and r²SCAN"}, "the_electron's_capture_is": {"inverted": "HSE06, DD-r²SCAN and HISS", "not inverted": "r²SCAN"}, "the_hole's_capture_is": {"inverted": "HSE06, DD-r²SCAN, HISS and r²SCAN"}, "range_of_λ_among_the_hybrids_as_percent_of_its_mean": 15}, "atoms_in_HSE06": {"orbital_that_takes_the_carrier": "By Löwdin's projections at x = 0.5 and one k-point, which can make like atoms differ, it has 53% on C1 (mostly p) and 10% on Ga5 (mostly p), and 1% on the half of the atoms that is furthest from the defect.", "bonds_and_near_distances_that_change_most_Å_from_0_to_-1": ["Ga5–C1 2.223 → 1.941", "Ga5–O1 2.077 → 2.307", "Ga5–O2 2.076 → 2.304", "Ga7–O2 2.057 → 1.972", "Ga6–O1 2.049 → 1.967", "Ga5–O3 1.909 → 1.970"], "columns": "atom | place at x = 0, in Å from the defect's middle | move to x = 1, in Å | moments at x = 0 and 1, in μB | Bader charges likewise", "nearest_atoms": ["C1 | 0.37 0.00 -1.34 | -0.14 0.00 -0.07 | 0.54 0.00 | -1.33 -1.61", "F1 | -0.37 0.00 1.34 | -0.03 0.00 0.03 | 0.00 0.00 | -0.81 -0.81", "Ga1 | 0.30 0.00 3.05 | 0.00 0.00 0.00 | 0.00 0.00 | 2.01 2.01", "Ga2 | 1.59 0.00 -2.82 | -0.02 0.00 0.08 | 0.04 0.00 | 1.79 1.74", "Ga3 | 0.20 -1.62 -0.27 | -0.03 0.03 -0.04 | 0.03 0.00 | 1.87 1.83", "Ga4 | 0.19 1.62 -0.27 | -0.02 -0.03 -0.04 | 0.03 0.00 | 1.87 1.83", "Ga5 | -1.69 0.00 -2.18 | 0.17 0.00 -0.08 | 0.11 0.00 | 1.97 1.83", "O1 | -1.84 -1.55 -0.81 | -0.02 -0.17 0.05 | 0.04 0.00 | -1.34 -1.36", "O2 | -1.84 1.56 -0.82 | -0.01 0.17 0.04 | 0.04 0.00 | -1.34 -1.36", "Ga6 | -1.64 -3.04 -2.21 | -0.01 -0.01 0.01 | 0.00 0.00 | 2.05 2.06", "Ga7 | -1.64 3.05 -2.22 | -0.01 0.01 0.01 | 0.00 0.00 | 2.05 2.05", "O3 | -3.56 0.01 -2.55 | 0.09 0.00 0.02 | 0.00 0.00 | -1.34 -1.33"]}, "curves_in_HSE06": {"columns": "x | Q in u½Å | the cell's energy in eV above its own minimum, of C_O–F_O(0) | of C_O–F_O(-1). Brackets mark a point that the curve leaves out, as one charge's electrons are changing their state there or before it, and a dash one that wasn't obtained.", "points": ["-1.57 | -4.31 | 2.631 | (5.448)", "-1.18 | -3.26 | 1.424 | (4.123)", "-0.80 | -2.20 | 0.617 | 2.958", "-0.40 | -1.10 | 0.147 | 1.872", "0.00 | 0.00 | 0.000 | 1.001", "0.25 | 0.69 | 0.055 | 0.581", "0.50 | 1.38 | 0.219 | 0.267", "0.75 | 2.07 | 0.491 | 0.069", "1.00 | 2.76 | 0.872 | 0.000", "1.36 | 3.74 | (1.590) | 0.158", "1.69 | 4.66 | – | 0.624", "2.01 | 5.54 | – | 1.428", "2.33 | 6.41 | – | 2.633"]}, "host_crystal": {"primitive_cell_Å": ["0.0000 3.0398 0.0000", "-1.3888 0.0000 5.6410", "6.1283 -1.5199 0.0022"], "supercell_matrix": [[-2, -2, -1], [-4, 1, 0], [1, -1, -2]], "nearest_image_Å": 12.6, "means_over_directions_in_r²SCAN": {"optical_permittivity": 3.78, "static_permittivity": 11.0, "mean_longitudinal_optical_phonon_meV": 80}, "masses_of_one_band_and_valley_in_HSE06": {"electron": {"density_of_states": 0.27, "harmonic_mean": 0.27}, "hole": {"density_of_states": 3.7, "harmonic_mean": 3.6}}}, "notes_on_the_results": {"notes_with_values_in_HSE06_unless_they_name_another_method": ["This C_O–F_O(0) lies 0.33 eV above the lowest that was found at that charge, which lies on site 1 of O's 3 kinds (3 Ga at a mean 1.91 Å in the crystal) and site 3 of O's 3 kinds (3 Ga at a mean 1.87 Å in the crystal). The level between the two charges' lowest states, which needs a change of site, is at 3.06 eV from the valence band's edge.", "C_O–F_O(0) is never the lowest charge (a negative U), by at least 0.08 eV: +1 and -1 are equal at 3.14 eV from the valence band's edge, though their lowest states and its own aren't all on one kind of site."]}, "run_times": ["HSE06 relaxation and search for lower electronic states in our DFT code, 4 runs (170 atoms): 23 to 31 s each on one H100.", "HSE06 in our DFT code: both charges' relaxations, the points of both curves, and the searches for lower electronic states (170 atoms): 223 s on one H100.", "HSE06 relaxation of the perfect supercell, and band edges in the primitive cell, in our DFT code (170 atoms): 19 s on one H200.", "HSE06 electron–phonon couplings with the band edges in our DFT code (170 atoms): 188 s on one H100.", "DD-r²SCAN in our DFT code: both charges' relaxations, the points of both curves, and the searches for lower electronic states (170 atoms): 262 s on one H100.", "DD-r²SCAN relaxation of the perfect supercell, and band edges in the primitive cell, in our DFT code (170 atoms): 23 s on one H200.", "HISS in our DFT code: both charges' relaxations, the points of both curves, and the searches for lower electronic states (170 atoms): 274 s on one H100.", "HISS relaxation of the perfect supercell, and band edges in the primitive cell, in our DFT code (170 atoms): 51 s on one H200.", "r²SCAN in our DFT code: both charges' relaxations, the points of both curves, and the searches for lower electronic states (170 atoms): 1,226 s on 32 vCPUs (AMD EPYC 9755).", "r²SCAN relaxation of the perfect supercell, and band edges in the primitive cell, in our DFT code (170 atoms): 30 s on 32 vCPUs (AMD EPYC)."]}